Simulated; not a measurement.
{"formula": "InSe", "space_group": "P6_3/mmc", "property": "point defect", "of": {"defect": "As on Se's site"}, "method": {"name": "HSE06 supercell at one k-point, with the atoms held where r²SCAN+rVV10 left them after a search in PBEsol, and corrected for its size", "program": "VASP 6.6.1, with our DFT code for the band gap and the permittivities, and pydefect 0.10.1 for the correction", "known_error": "Only two deep acceptors' levels were checked, which were 0.06 and 0.13 eV deeper than measured."}, "notes": ["Charges from +1 to −1 were calculated, in a supercell of 56 atoms whose images lie 10.6 Å apart. There, at one mean-value k-point, away from Γ, VASP relaxed seven defect structures with PBEsol, and then, with r²SCAN+rVV10, the best at each charge that the defect held. A relaxation stops, often at its first step in the second functional, once it is predicted to gain under 4 meV more in the first or 8 meV in the second, and that gain is counted. One that runs out of steps may have up to 50 meV left. The size correction (after Kumagai and Oba) uses a static permittivity of 7.4 to 10.5 by axis.", "Only the nearest neighbours are listed, so longer bonds may be left out."], "caution": "Some of these results are doubtful; see the notes after them.", "values": {"host_band_gap_eV": 1.2, "stable_charges": [0, -1], "transition_levels": [{"charges": "0/-1", "above_valence_band_eV": null, "below_conduction_band_eV": null}]}, "structure": {"cell": {"a": 4.017, "c": 16.931}, "sites": [["In", "4f", "1/3", "2/3", 0.1677], ["Se", "4f", "1/3", "2/3", 0.5928]], "relaxed_in": "r²SCAN+rVV10", "starting_structure": "a calculated one from the Materials Project"}, "ground_state": {"method": "r²SCAN+rVV10", "program": "our DFT code", "energy_above_hull_meV_per_atom": 0, "magnetic_order": "none"}, "notes_on_the_results": {"notes": ["VASP then ran HSE06 on three of the defect's structures and on the perfect cell, with the atoms held. Those are the states that were stable in r²SCAN or might become so, and the hybrid hasn't tested any other charge. The valence-band top is the perfect cell's highest level, moved by r²SCAN's step from its k-point to the true top, and the gap of 1.2 eV is HSE06's by our DFT code.", "A carrier that is widely spread in r²SCAN isn't shown to be localised in the hybrid. In so small a cell its exchange with itself and the size correction then make its level too deep, so that isn't settled. In our tests such acceptors came out 0.15 to 0.35 eV deeper than measured.", "As the Fermi level rises through the gap, the defect's charge goes from 0 to −1. (0/−1) isn't settled, and came out 0.25 eV above the valence-band top and 0.95 eV below the conduction-band bottom. No positive state was found to be stable in the gap (though the crossing (+1/0) lies only 0.32 eV inside the valence band).", "Counting from the valence-band top, the study from r²SCAN+rVV10's energies, in the same gap, has (0/−1) shallow, about 0.043 eV from the valence-band top by a hydrogen-like model.", "At a charge of −1, it has 3 In at 2.60 Å, where Se had 3 In at 2.64 Å. At a charge of 0, with one unpaired electron and 41% of the atoms' spin on one As, it has 3 In at 2.60 Å, where Se had 3 In at 2.64 Å.", "The remaining notes are on the crystal's structure and ground state.", "At its size, the gap in r²SCAN+rVV10 is typically 20 to 40% too narrow, by our tests, and can be under half the real one."]}, "run_times": {"this_property": ["Our DFT code, r²SCAN single point, 2 runs (8 atoms): 5 s (72 k-points) and 9 s (243 k-points) on 4 vCPUs (Intel Xeon 6975P-C).", "Our DFT code, r²SCAN single point with band energies, 3 runs (8 atoms): from 6 s (98 k-points, bands at 4 k-points) to 9 s (128 k-points, bands at 78 k-points) on 4 vCPUs, summing to 23 s.", "Our DFT code, HSE06 single point (8 atoms, 98 k-points): 26 s on 16 vCPUs (AMD EPYC).", "Our DFT code, r²SCAN DFPT Γ-point phonons, permittivity and Born charges with their ground state (8 atoms, 128 k-points, 128-point k-mesh for the density and further k-points of its own for the field's response): 24 s on 16 vCPUs (AMD EPYC).", "pydefect, finite-size charge corrections, 8 runs: 2 to 3 s each on 4 vCPUs, summing to 17 s.", "Its runs, timed or not, include those on the perfect crystal, and the semilocal search for the defect's structures."]}}